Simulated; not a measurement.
{"formula": "Sr3MgTa2O9", "space_group": "P-3m1", "property": "Seebeck coefficient against doping and temperature", "of": {"carriers": "holes"}, "method": {"name": "Boltzmann equation at a constant relaxation time, on r²SCAN's bands with spin–orbit coupling", "program": "The DFT code and BoltzTraP2 26.3.1", "known_error": "In our only tests with gaps over 1 eV in r²SCAN, on three oxides and TiCoSb, whose gaps reach 2.2 eV, it fell short of all 14 measured coefficients, typically by a third."}, "notes": ["BoltzTraP2 interpolated the bands from 130 k-points that symmetry leaves distinct, and misses further points near the edges by about 2 meV.", "Each mass is that of one parabolic band with as many holes and the same conductivity or Seebeck coefficient.", "The values without an axis are for grains of all orientations side by side.", "While one sign of carrier conducts, the coefficient depends on how the relaxation time changes with energy, and not on its length. The second set of values has scattering in proportion to the density of states, which in doped crystals missed measurements by more, nearly always falling short, and sometimes had the wrong sign.", "Doping only moves the Fermi level in the static crystal's bands, which is crude at 10²¹ per cm³. Phonon drag and polarons are left out, and whether the crystal can be so doped or so heated isn't calculated.", "The remaining notes are on the crystal's structure and ground state.", "A real form can lie above another if it is made at high pressure or temperature. DFT can also misrank two forms, as r²SCAN puts rutile above anatase, and hcp Co above bcc.", "In a wide-gap oxide of Ti, V, Nb, Ta, Mo or W, the gap in r²SCAN is typically 0 to 15% below the measured edge of absorption, by our tests."], "caution": "Some of these results are doubtful; see the notes after them.", "values": {"net_doping_per_cm3": [1e+18, 1e+19, 1e+20, 1e+21], "seebeck_coefficient_microvolt_per_K": {"300 K": [722, 524, 328, 151], "600 K": [802, 603, 405, 210], "900 K": [835, 637, 438, 240]}, "seebeck_coefficient_with_scattering_by_density_of_states_microvolt_per_K": {"300 K": [646, 449, 259, 114], "600 K": [762, 564, 367, 184], "900 K": [808, 610, 412, 218]}, "seebeck_coefficient_by_axis_microvolt_per_K": {"a": {"300 K": [722, 524, 329, 152], "600 K": [803, 605, 407, 212], "900 K": [838, 640, 442, 244]}, "c": {"300 K": [721, 523, 328, 150], "600 K": [798, 600, 402, 206], "900 K": [828, 630, 431, 232]}}, "conductivity_over_relaxation_time_1e18_per_ohm_m_s": {"300 K": [0.014, 0.14, 1.4, 14], "600 K": [0.014, 0.14, 1.4, 14], "900 K": [0.013, 0.13, 1.3, 12]}, "conductivity_over_relaxation_time_by_axis_1e18_per_ohm_m_s": {"a": {"300 K": [0.015, 0.15, 1.5, 14], "600 K": [0.014, 0.14, 1.4, 14], "900 K": [0.013, 0.13, 1.3, 13]}, "c": {"300 K": [0.014, 0.14, 1.4, 14], "600 K": [0.013, 0.13, 1.3, 13], "900 K": [0.012, 0.12, 1.2, 12]}}, "fermi_level_below_the_valence_band_top_eV": {"300 K": [-0.14, -0.08, -0.02, 0.06], "600 K": [-0.35, -0.23, -0.11, 0.02], "900 K": [-0.57, -0.4, -0.22, -0.02]}, "conductivity_mass_in_electron_masses": {"300 K": [1.9, 1.9, 2.0, 2.0], "600 K": [2.0, 2.0, 2.1, 2.1], "900 K": [2.2, 2.2, 2.2, 2.3]}, "seebeck_mass_in_electron_masses": {"300 K": [5.9, 5.9, 5.9, 6.2], "600 K": [5.4, 5.4, 5.4, 5.2], "900 K": [4.7, 4.7, 4.7, 4.5]}, "highest_power_factor_over_relaxation_time_1e10_W_per_m_K2_s": {"300 K": 32, "600 K": 60, "900 K": 72}, "doping_at_that_power_factor_per_cm3": {"300 K": 1e+21, "600 K": 1e+21, "900 K": 1e+21}, "seebeck_coefficient_at_that_power_factor_microvolt_per_K": {"300 K": 151, "600 K": 210, "900 K": 240}, "gap_of_these_bands_eV": 3.79}, "structure": {"cell": {"a": 5.656, "c": 6.954}, "sites": [["Sr", "1a", 0, 0, 0], ["Sr", "2d", "1/3", "2/3", 0.3376], ["Mg", "1b", 0, 0, 0.5], ["Ta", "2d", "1/3", "2/3", 0.8209], ["O", "3e", 0.5, 0, 0], ["O", "6i", 0.1692, 0.8308, 0.672]], "relaxed_in": "r²SCAN", "starting_structure": "a calculated one from the Materials Project"}, "ground_state": {"method": "r²SCAN", "program": "dft", "energy_above_hull_meV_per_atom": 10, "magnetic_order": "none"}, "notes_on_the_results": {"notes": ["The bands have a gap of 3.79 eV, against a gap of 3.87 eV without spin–orbit coupling.", "Within 0.3 eV of their top, the valence bands have maxima at A (one valley, shared by 2 bands), at A (one valley, 0.02 eV lower) and at Γ (one valley, 0.30 eV lower). Valleys with a barrier of under 15 meV between them count as one.", "The highest power factor is sought among the dopings of 10¹⁷ to 10²¹ per cm³ that give the coefficient the carriers' own sign, and leave the Fermi level within 0.5 eV of the gap. At 300, 600 and 900 K it is still rising at one of those limits.", "The remaining notes are on the crystal's structure and ground state.", "The crystal lies 10 meV per atom above another structure of this formula, one from our own calculations in space group P-3c1."]}, "run_times": {"this_property": ["r²SCAN+SOC single point with band energies, 2 runs (15 atoms, 4×4×4 k-mesh): 14 s (bands at 31 k-points) and 45 s (bands at 139 k-points) on 16 vCPUs (AMD EPYC).", "BoltzTraP2, band interpolation and Boltzmann transport (15 atoms, 15 bands, 130 irreducible k-points): 5 s on 4 vCPUs (Intel Xeon).", "BoltzTraP2, band interpolation and search for valleys (15 atoms, 15 bands, 130 irreducible k-points): 2 s on 4 vCPUs (Intel Xeon).", "Together these used 16 vCPU-minutes."]}}